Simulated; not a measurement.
{"formula": "Ag3IrBr2Cl6", "space_group": "C2/m", "property": "band gap", "method": {"name": "HSE06, without phonons or spin–orbit coupling", "program": "dft", "known_error": "In our tests HSE06 left no gap in two magnets that are measured to have one of about 1 eV or more."}, "notes": ["The calculation keeps the crystal's symmetry, so it could miss a gap that needs orbitals or charges to order, or atoms to pair.", "An atomic sphere holds only a third to three quarters of a 4d or 5d ion's spin.", "The remaining notes are on the crystal's structure and ground state.", "Without a U, r²SCAN+rVV10 can turn an insulating oxide or halide with moments into a metal.", "r²SCAN+rVV10 can give a metal moments that are too large, or that the real one lacks, and can choose the wrong order."], "caution": "Some of these results are doubtful; see the notes after them.", "structure": {"cell": {"a": 13.696, "b": 7.183, "c": 5.67, "beta": 91.78}, "sites": [["Ag", "2a", 0, 0, 0], ["Ag", "4f", 0.25, 0.25, 0.5], ["Ir", "2d", 0, 0.5, 0.5], ["Br", "4i", 0.1806, 0, 0.2051], ["Cl", "4i", 0.3679, 0, 0.7446], ["Cl", "8j", 0.0779, 0.2686, 0.7257]], "relaxed_in": "r²SCAN+rVV10", "starting_structure": "a calculated one from the Alexandria database"}, "values": {"band_gap_eV": 0.0, "sizes_of_the_largest_moments_within_atomic_spheres_μB": {"Ir": 0.27, "Ag": 0.24, "Br": 0.23}}, "ground_state": {"method": "r²SCAN+rVV10", "program": "dft", "energy_above_hull_meV_per_atom": 0, "band_gap_eV": 0.0, "band_gap_with_spin_orbit_eV": 0.0, "magnetic_order": "ferromagnetic", "kind_of_order_is_decided_in_this_method": false}, "notes_on_the_results": {"notes": ["It isn't counted as a half-metal in HSE06: the minority spin has a gap of 0.15 eV, but the Fermi level lies at or beyond its upper edge.", "HSE06's run for the gap ends with other moments than the ground state's: the net moment per formula unit goes from 0.49 to 1.92 μB.", "The remaining notes are on the crystal's structure and ground state.", "The magnetic order is undecided, since the lowest states are too close to rank with confidence.", "The moments vanish in a run with spin–orbit coupling, so the magnetic order that is given may exist only without it."]}, "run_times": {"this_property": ["HSE06 single point with band energies (12 atoms, 60 k-points, bands at 8 k-points, spin-polarised): 1.8 min on 16 vCPUs (Intel Xeon).", "PBEsol+U single point (12 atoms, 9 k-points, spin-polarised): 5 s on 4 vCPUs (AMD EPYC).", "HSE06 single point (12 atoms, 60 k-points, spin-polarised): 43 s on 16 vCPUs (AMD EPYC).", "Together these used 41 vCPU-minutes."]}}